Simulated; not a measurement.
{"formula": "Ba2HgZnO2Se2", "space_group": "P3m1", "property": "orbital make-up of the electronic states", "method": {"name": "r²SCAN, with Löwdin's projections of the states", "program": "our DFT code", "known_error": "In our tests on 61 crystals, our DFT code and VASP agreed within 0.05 eV on a centre and 1 point on a share nine times in ten, but another choice of orbitals often changes a share by 10 to 60% of itself, and typically moves a centre by 0.1 eV, or by 0.3 for an early metal's d and 0.7 for a metal's p."}, "notes": ["Our DFT code projects the states on free atoms' orbitals, made orthogonal by Löwdin's method, and our own script averages over energy, so counts and shares are approximate.", "A shell's centre is the mean energy of the middle 80% of its filled states, over all its element's atoms, and its marks are the means around their 10% and 90% points. Its count includes its share of the bonds, so a formally empty shell has one too.", "What a shell has below the lowest energy that is counted, as in the 2s bands of N, O and F, is left out, so its count can be short.", "In our tests against measurement (in arXiv:1505.05245 and arXiv:2007.11150), r²SCAN put the d states of Zn and Cd 1.6 to 3.2 eV too high.", "Energies are from the valence-band top, and states are counted down to −12 eV, or −17 for Ba 5p, Hg 5d and Zn 3d. A shell may have gaps between its marks, so its centre is a mean and needn't be a level. Weight in a distant band can pull a mark far out, and the centre too.", "The shares of the highest filled and the lowest empty state are means over any states that are degenerate with them. Those within 0.3 eV can differ, since a flatter band nearby can outweigh that state.", "The empty d shell of Ba is projected on for the shares, and not for the counts.", "The d shell of Ba is wide enough to take in part of the neighbours' states, so its weight in the filled states can be too high.", "These states are calculated without spin–orbit coupling, which would split Ba 5p, Hg 5d and Se 4p.", "The remaining notes are on the crystal's structure and ground state.", "The gap of an oxide of Zn, Cd, In or tetravalent Sn in r²SCAN is often half the real one."], "caution": "Some of these results are doubtful; see the notes after them.", "structure": {"cell": {"a": 4.253, "c": 12.48}, "sites": [["Ba", "1a", 0, 0, 0], ["Ba", "1b", "1/3", "2/3", 0.4824], ["Hg", "1c", "2/3", "1/3", 0.7122], ["Zn", "1c", "2/3", "1/3", 0.2116], ["O", "1c", "2/3", "1/3", 0.0608], ["O", "1c", "2/3", "1/3", 0.5376], ["Se", "1a", 0, 0, 0.2792], ["Se", "1b", "1/3", "2/3", 0.7998]], "relaxed_in": "r²SCAN", "starting_structure": "a calculated one from the Open Quantum Materials Database"}, "values": {"filled_shells": {"Ba 5p": {"electrons_per_atom": 5.9, "centre_eV": -11.25, "lower_mark_eV": -11.7, "upper_mark_eV": -10.5}, "Hg 5d": {"electrons_per_atom": 9.9, "centre_eV": -6.14, "lower_mark_eV": -6.5, "upper_mark_eV": -4.7}, "Zn 3d": {"electrons_per_atom": 10.0, "centre_eV": -5.93, "lower_mark_eV": -6.1, "upper_mark_eV": -5.4}, "O 2p": {"electrons_per_atom": 5.4, "centre_eV": -1.6, "lower_mark_eV": -4.3, "upper_mark_eV": -0.7}, "Se 4p": {"electrons_per_atom": 5.2, "centre_eV": -1.92, "lower_mark_eV": -4.9, "upper_mark_eV": -0.6}}, "shares_within_0.3_eV_of_the_valence_band_top_percent": {"Se 4p": 78, "Hg 5d": 10, "O 2p": 8, "Ba 5d": 2, "the rest": 3}, "shares_within_0.3_eV_of_the_conduction_band_bottom_percent": {"Se 4p": 20, "O 2p": 8, "Ba 5d": 1, "the rest": 70}, "shares_of_the_highest_filled_state_percent": {"Se 4p": 82, "Hg 5d": 10, "O 2p": 5, "Ba 5d": 1, "the rest": 2}, "shares_of_the_lowest_empty_state_percent": {"Se 4p": 14, "O 2p": 7, "Ba 5d": 1, "the rest": 78}}, "ground_state": {"method": "r²SCAN", "program": "our DFT code", "energy_above_hull_meV_per_atom": 64, "magnetic_order": "none"}, "notes_on_the_results": {"notes": ["The highest energy at which Ba 5p holds most of the states is −10.74 eV, and the next band begins 4.15 eV above that.", "The rest of the states lies in shells that aren't named, such as most elements' outer s, or in no orbital, as between the atoms. At the conduction-band bottom it is so large that the named shells are a poor description. Most metals' empty p shells aren't projected on, so their neighbours' counts and shares take in part of that weight."]}, "run_times": {"this_property": ["Our DFT code, r²SCAN single point with density of states, 2 runs (8 atoms, 147 k-points, 1,125-point k-mesh for the density of states): 27 to 29 s each on 16 vCPUs (Intel Xeon).", "Of these, the runs added for the analysis of the shells (methods run: r²SCAN) used 7.2 vCPU-minutes.", "Of these, the runs added for the analysis of the band edges (methods run: r²SCAN) used 7.7 vCPU-minutes.", "A calculation may also rest on runs that weren't added for it."]}}